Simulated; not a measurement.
{"title": "A matched pair for the selective deposition of Si: SiH₄, with no inhibitor, on bare SiGe and on SiO₂", "precursor": "SiH₄ [silane]", "series": ["Selective deposition: SiH₄ [silane], with no inhibitor, on two surfaces. The first is each member in turn, and the second is amorphous SiO₂ with 4.1 OH per nm²", "Selective deposition: each precursor, with no inhibitor, on two surfaces. The first is bare Si₀.₅Ge₀.₅(100), with buckled dimers (p(2×2)), and the second is amorphous SiO₂ with 4.1 OH per nm²"], "method": "Plane-wave PAW DFT, on periodic slabs. Learned potentials quenched any glass and proposed the poses and paths, and r²SCAN+rVV10 refined the lowest, so it gives the structures, bond lengths and charges. The other functionals' energies are single points on those structures, with hybrids only where the slab has a gap. A lower pose or path may exist, and only a few sorts of first reaction were searched.", "known_errors": "Such calculations failed our test of whether they predict a measured selectivity. A kinetic rule, which we fixed beforehand, turned their energies into a call of growth on one surface, on the other, or with no selectivity. It was right for 22 of 50 published cases (44%), where always saying “no selectivity” is right for 25. Of the 25 selective cases it got 6 and had 3 backwards, and it called 9 of the other 25 selective. Where all the functionals agreed it was right for 19 of 38. On 24 further cases it got 11, as does that same guess. This tests the slabs, the energies and that rule together, and says nothing of any one energy's accuracy. The simpler comparisons of rates that are given here weren't tested themselves, and neither they nor the methods' agreement should be read as a forecast of whether or where a film grows. Each surface is one small, ideal patch, which is taken to stay as it is. A rate is that of the most reactive site that was found, however scarce, so a face with few such sites can seem as reactive as one with many. Steps, grain boundaries, dirt, later reactions, the precursor's decomposition in the gas and the growth of nuclei are left out, so a ratio of first steps' rates isn't a film's selectivity. This method's transition states missed our check against measurements: r²SCAN+rVV10 put 18 of 19, mostly of small molecules on silicon and metals, lower against the gas than experiments do, and was off by 0.38 eV on average (76% of their mean size, or 3.7 decades in a rate at 250 °C), and rev-vdW-DF2 by 0.30 eV (59%). A second check judged r²SCAN+rVV10's mean errors by pass marks that we fixed beforehand. Its measurements are mostly of small molecules, and its desorptions mostly of weakly bound ones, near 200 K. The 55 free-energy barriers to desorption from metals were 22% off, mostly too high, which passes, but is no better than guessing one value for all (rev-vdW-DF2 was 30% off, mostly too low, and misses). Without Au and Ag r²SCAN+rVV10's error is 32%, which would miss. The 31 on bare oxides and graphite were 18% off, which passes (rev-vdW-DF2 was 29% off, and misses). The 20 prefactors of desorption were 1.5 decades off, mostly too high, which only just passes, but is no better than guessing one value for all. The 16 free-energy barriers to a first reaction on metals were 26% off, mostly too low, which misses (rev-vdW-DF2 was 26% off, mostly too low, and misses). The 14 free-energy barriers to a layer's decomposition on metals were 51% off, mostly too high, which misses, and is no better than guessing one value for all (rev-vdW-DF2 was 50% off, and misses). The worst was four times too high, in a perfect layer that left its fragments no free site, and 3 more layers gave no value. The 10 chances that a precursor reacts at a collision were 4.2 decades off, too high in 8, which misses, and is no better than guessing one value for all (rev-vdW-DF2 was 4.0 decades off, too high in 8, and misses). About half of those references are our estimates from the dose that saturates a face, whereas the calculation is for its best site. The 12 chances that H₂ or CH₄ reacts at a collision with a metal were 1.6 decades off, too high in 12, which passes (rev-vdW-DF2 was 1.0 decades off, too high in 10, and passes). The 43 full layers' densities were 27% off, which misses. On metals the outcome was right for 42 of 43 molecules that react on heating, and 18 of 27 that leave whole, which misses. Another 5 of its slowest cases hadn't ended. No rate was checked for a precursor of Mo, Ru or Hf, on a native oxide, or for any precursor on a layer. The SiO₂ slab isn't in its lowest form. The values here count from the slab as it was prepared, unless they say otherwise.", "definitions": "Energies are electronic ones, in eV, with no zero-point term. A binding energy, a top and a reaction energy count from the surface and the molecule apart, and are negative where they lie lower. A reaction's top is its highest saddle, or what stands in for one, and its products may lie higher still. Its barrier is that top above the whole molecule's bound state, as it's given. No barrier was searched between that state and the gas or a path's start, so the desorption barrier is taken as the binding's size. A reaction's values are those of the site where its path was followed, and its product may lie lower at another. A table of the fastest reaction's rates takes each method's own fastest at each temperature. A star marks what is bound to the surface, and ·H a molecule or ligand that has taken up a hydrogen.", "rates": {"about": "Rates are by transition-state theory, from each named method's energies on r²SCAN+rVV10's structures, with a value for each temperature. The spread is the range of the methods' logarithms. rev-vdW-DF2 and optB88-vdW are close kin, so their agreement shows little. Gases are ideal, with their translation, rigid rotation, symmetry number and spin. Calculated vibrations are r²SCAN+rVV10's harmonic ones, of the whole molecule and of the surface's light atoms that it engages. A small imaginary one counts as real, and any under 50 cm⁻¹ is raised to that. Every site is taken to cover 0.2 nm², to match the calculated one, to ignore its neighbours and to trap each molecule that strikes it while it's empty. Desorption follows from that by detailed balance. “At once” marks a constant over kT/h, about 10¹³ s⁻¹, where this theory fails and no spread is given. A reaction's rate is how fast an unreacted site is converted for good, if that were its only reaction. A product can fall back until its by-product leaves, or until a further step uses it up, which is assumed to take a second. Only the time that a site spends unreacted is counted, so a rate can exceed that step's. The rate includes the wait for a molecule, so it can't exceed the collisions, and methods that all reach that limit may still differ on the barrier. Tunnelling, other conformers and a weakly bound molecule's free gliding are left out, so the spread isn't the whole error. These are single steps on an ideal face, and not rates of growth.", "celsius": [400, 500, 600], "pressures_Pa": {"precursor": 10}}, "surfaces": {"bare SiGe": {"is": "bare Si₀.₅Ge₀.₅(100), with buckled dimers (p(2×2))", "note": "The alloy is one random arrangement, with each layer half Ge and every dimer Si–Ge, whereas Ge gathers at a real face.", "slab's_band_edges_from_the_vacuum_eV": {"r²SCAN+rVV10": {"highest_filled": -5.3, "lowest_empty": -4.73}, "HSE06-D3(BJ)": {"highest_filled": -5.44, "lowest_empty": -4.52}}}, "SiO₂": {"is": "amorphous SiO₂ with 4.1 OH per nm²", "note": "This is one patch of 1.5 nm² of one glass, whose sites differ from each other and from other patches'. It has strained small rings, and hollows about 5 Å deep.", "slab's_band_edges_from_the_vacuum_eV": {"r²SCAN+rVV10": {"highest_filled": -8.15, "lowest_empty": -1.93}, "HSE06-D3(BJ)": {"highest_filled": -9.09, "lowest_empty": -1.75}}}}, "precursor_on_the_clean_surfaces": {"bare SiGe": {"cell": "1.22 nm², 72 atoms before the gas, 2×2 k-points and 510 eV", "doubts": ["Scissions were searched for within a row of dimers. One across the trough between two rows is given only if a pose fell that way, and its top might be lower, as one molecule's was by 0.25 eV."], "whole_molecule": {"held_by": "one of its H, which bridges to the face's Si", "shortest_distances_Å": {"its H to the face's Si": 1.81}, "its_most_stretched_bond": "Si–H, by 6%", "binding_energy_eV": {"r²SCAN+rVV10": -0.44, "rev-vdW-DF2": -0.34, "optB88-vdW": -0.38, "HSE06-D3(BJ)": -0.56, "spread": "0.22 eV (50%)"}, "vibrations": "calculated", "desorption": {"log10_prefactor_per_second_at_500_C": 14.4, "log10_rate_constant_per_second": {"r²SCAN+rVV10": [12.1, 12.4, 12.6], "rev-vdW-DF2": [12.9, 13.1, 13.2], "optB88-vdW": [12.6, 12.8, 13.0], "HSE06-D3(BJ)": [11.2, 11.6, 11.9], "spread": [1.7, 1.5, 1.3]}}}, "fastest_reaction_by_r²SCAN+rVV10_at_500_C": {"equation": "SiH₄ → SiH₃* + H*", "sort": "scission of its Si–H bond", "lengths_at_its_top_Å": {"Si–H, parting": 1.87, "Si–Ge, forming": 2.81, "H–Si, forming": 1.56}, "barrier_eV": {"r²SCAN+rVV10": 0.4, "rev-vdW-DF2": 0.46, "optB88-vdW": 0.51, "HSE06-D3(BJ)": 0.48, "spread": "0.11 eV (27%)"}, "top_eV": {"r²SCAN+rVV10": -0.04, "rev-vdW-DF2": 0.13, "optB88-vdW": 0.13, "HSE06-D3(BJ)": -0.08, "spread": "0.21 eV"}, "reaction_energy_eV": {"r²SCAN+rVV10": -1.89, "rev-vdW-DF2": -1.55, "optB88-vdW": -1.61, "HSE06-D3(BJ)": -1.95, "spread": "0.40 eV (21%)"}, "vibrations": "calculated", "log10_prefactor_per_second_at_500_C": 12.1}, "log10_rate_of_the_fastest_reaction_per_site_per_second": {"r²SCAN+rVV10": [1.6, 1.2, 0.1], "rev-vdW-DF2": [0.2, -0.8, -1.9], "optB88-vdW": [0.3, -0.5, -1.5], "HSE06-D3(BJ)": [2.0, 1.6, 0.4], "spread": [1.8, 2.4, 2.3]}}, "SiO₂": {"cell": "1.45 nm², 101 atoms before the gas, 1×1 k-points and 540 eV", "whole_molecule": {"held_by": "no bond or hydrogen bond, going by distances", "shortest_distances_Å": {"its Si to the face's O": 3.23}, "bader_charge_of_the_bound_molecule_e": 0.01, "binding_energy_eV": {"r²SCAN+rVV10": -0.33, "rev-vdW-DF2": -0.31, "optB88-vdW": -0.44, "HSE06-D3(BJ)": -0.41, "ωB97M-V": -0.37, "spread": "0.13 eV (39%)"}, "vibrations": "calculated", "desorption": {"log10_prefactor_per_second_at_500_C": 13.7, "log10_rate_constant_per_second": {"r²SCAN+rVV10": [12.5, 12.7, 12.8], "rev-vdW-DF2": [12.6, 12.8, 12.9], "optB88-vdW": [11.7, 11.9, 12.1], "HSE06-D3(BJ)": [11.9, 12.1, 12.3], "ωB97M-V": [12.2, 12.4, 12.5], "spread": [0.9, 0.9, 0.8]}}}, "fastest_reaction_by_r²SCAN+rVV10_at_500_C": {"equation": "O–H* + SiH₄ → O–SiH₃* + H₂", "sort": "exchange of its H with the face's O–H", "lengths_at_its_top_Å": {"O–H, parting": 1.19, "Si–H, parting": 1.71, "H–H, forming": 1.03, "Si–O, forming": 1.83}, "barrier_eV": {"r²SCAN+rVV10": 1.5, "rev-vdW-DF2": 1.48, "optB88-vdW": 1.55, "HSE06-D3(BJ)": 1.64, "ωB97M-V": 1.82, "spread": "0.34 eV (23%)"}, "top_eV": {"r²SCAN+rVV10": 1.17, "rev-vdW-DF2": 1.17, "optB88-vdW": 1.12, "HSE06-D3(BJ)": 1.23, "ωB97M-V": 1.45, "spread": "0.33 eV (28%)"}, "desorption_barrier_of_the_by_product_eV": {"r²SCAN+rVV10": 0.03, "rev-vdW-DF2": 0.03, "optB88-vdW": 0.04, "HSE06-D3(BJ)": 0.05, "ωB97M-V": 0.03, "spread": "0.02 eV"}, "vibrations": "calculated", "log10_prefactor_per_second_at_500_C": 10.7}, "log10_rate_of_the_fastest_reaction_per_site_per_second": {"r²SCAN+rVV10": [-7.2, -6.1, -5.2], "rev-vdW-DF2": [-7.1, -6.1, -5.2], "optB88-vdW": [-6.7, -5.7, -4.9], "HSE06-D3(BJ)": [-7.6, -6.5, -5.6], "ωB97M-V": [-9.2, -7.9, -6.8], "spread": [2.5, 2.2, 1.9]}}}, "comparison": {"about": "These are calculated steps on ideal slabs, and no forecast of whether or where a film grows, even where the methods agree. A rule that we built on such steps called 22 of 50 published cases of selective deposition rightly (44%), where always saying “no selectivity” gets 25. What follows comes from the same states as the rates above. The precursor's uptake is how often an empty site gains it for at least a second. Where the bound molecule stays that long, every collision is assumed to count, less any that a calculated saddle before that state turns back. Otherwise it's the collisions times the chance of its likeliest reaction that leaves its central atom there. It has a range where a product can fall back or carry that atom off, or where the whole molecule, if it ignored its neighbours, would fill most sites but leaves within a second, as the further step that uses that state up takes a second or no time. Where r²SCAN+rVV10 has a by-product leave within that second, its calculated exit is the further step, and gives no range.", "log10_of_the_precursor's_uptake_on_bare SiGe_over_that_on_SiO₂": {"r²SCAN+rVV10": [8.8, 7.3, "5.3 to 7.0"], "rev-vdW-DF2": [7.3, "5.2 to 6.7", "3.3 to 6.0"], "optB88-vdW": [7.0, "5.2 to 6.3", "3.3 to 5.6"], "HSE06-D3(BJ)": [9.6, 8.0, "6.0 to 7.6"], "spread": [2.6, 2.8, 2.7]}, "at_500_C": "By r²SCAN+rVV10, on bare SiGe the precursor is taken up by reacting (SiH₄ → SiH₃* + H*), at about 10^1 s⁻¹. On SiO₂ the precursor is taken up by reacting (O–H* + SiH₄ → O–SiH₃* + H₂), at about 10^-6 s⁻¹. Its calculated uptake is at least tenfold faster on bare SiGe by all 4 methods."}, "run_times": {"about": "Measured hours of all the calculations that this pair draws on, most of which other records share. A card is a GPU.", "programs": ["dft", "dft", "PET-MAD-S 1.6.0", "simple-dftd3 1.7"], "r²SCAN+rVV10": {"core_hours": 70.62}, "rev-vdW-DF2": {"core_hours": 2.9}, "optB88-vdW": {"core_hours": 4.32}, "HSE06-D3(BJ)": {"core_hours": 13.72}, "ωB97M-V": {"core_hours": 18.46, "card_hours": 0.01}, "searches, and other runs": {"core_hours": 36.55, "card_hours": 0.04}}}